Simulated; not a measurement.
{"material": "amorphous Ge₄₂S₃₈Te₂₀", "nominal_atomic_percent": {"Ge": 42.0, "S": 38.0, "Te": 20.0}, "how_its_cells_were_made": "A learned potential (a NEP) cooled 6 melts of about 100 atoms (starting temperature 1200 K) at 0.7 K/ps, under 0.3 GPa, and another, PET-MAD, annealed them. VASP, in r²SCAN+rVV10 without spin, then relaxed each glass's atoms and volume at 0 K. The melts were cooled under a load, which was chosen to bring six trial glasses near their measured densities. So fast a quench leaves more disorder than a real glass has, and the composition may really crystallise or unmix.", "cell": "Number 3 of 6. One cell's values scatter about the glass's.", "atoms_in_the_cell": {"Ge": 42, "S": 38, "Te": 20}, "structure": {"method": "A learned potential's quench, last relaxed in r²SCAN+rVV10 by our DFT code.", "cubic_cell_side_angstrom": 14.045, "positions_angstrom": {"Ge": [[3.86, 13.51, 7.17], [0.92, 13.11, 9.67], [5.42, 8.16, 5.01], [7.6, 12.68, 0.39], [7.95, 6.86, 1.49], [8.33, 1.58, 8.25], [1.11, 0.8, 6.54], [9.94, 7.91, 12.2], [7.13, 4.75, 9.8], [4.12, 5.17, 3.36], [10.87, 5.53, 5.31], [7.81, 1.58, 12.93], [9.08, 3.74, 12.96], [9.16, 8.08, 7.19], [4.9, 10.41, 0.92], [8.65, 5.75, 3.82], [7.28, 13.58, 5.55], [3.99, 11.03, 7.93], [11.05, 4.5, 0.21], [7.08, 8.61, 10.17], [2.18, 3.92, 5.89], [1.84, 12.36, 0.38], [12.54, 7.44, 11.74], [12.59, 12.34, 2.25], [4.87, 7.13, 9.52], [13.93, 4.11, 11.45], [13.48, 4.41, 13.79], [2.41, 6.15, 12.28], [13.27, 7.61, 7.2], [12.0, 1.6, 1.46], [11.31, 10.42, 10.68], [2.81, 10.71, 11.31], [5.57, 4.31, 13.74], [4.77, 13.61, 2.21], [5.77, 4.59, 5.13], [6.34, 10.39, 4.45], [12.39, 2.93, 7.35], [13.13, 0.36, 12.58], [12.18, 10.33, 4.96], [5.95, 13.84, 10.68], [9.41, 11.63, 3.51], [11.05, 3.43, 9.54]], "S": [[10.71, 10.07, 12.76], [7.66, 4.61, 0.62], [4.63, 11.29, 3.3], [7.67, 8.32, 12.35], [11.18, 8.55, 4.04], [1.88, 12.85, 6.08], [2.15, 4.09, 11.41], [13.0, 0.75, 6.95], [11.05, 0.76, 13.7], [1.87, 10.99, 9.12], [9.08, 5.03, 11.21], [6.49, 0.31, 8.51], [8.07, 3.75, 7.87], [2.11, 5.46, 4.29], [13.8, 11.12, 3.64], [13.59, 12.25, 0.23], [11.46, 3.39, 5.32], [1.72, 2.05, 4.77], [10.63, 11.44, 1.67], [7.05, 6.53, 5.47], [10.84, 3.41, 2.16], [2.38, 13.61, 2.1], [13.08, 5.77, 10.25], [12.25, 0.27, 3.23], [7.88, 6.87, 8.81], [8.04, 13.36, 3.43], [10.99, 6.5, 7.41], [7.6, 0.94, 0.96], [10.55, 11.78, 5.39], [9.07, 0.59, 6.37], [2.57, 10.28, 0.53], [13.01, 9.94, 6.92], [9.89, 1.37, 9.78], [5.21, 12.55, 14.03], [13.02, 2.27, 10.64], [12.81, 8.92, 10.0], [8.15, 9.79, 3.26], [6.88, 11.47, 6.33]], "Te": [[12.96, 6.95, 4.33], [2.6, 1.42, 8.64], [5.04, 0.74, 5.09], [2.32, 7.81, 10.25], [9.15, 10.24, 9.11], [0.39, 2.31, 0.9], [4.46, 3.82, 7.24], [12.22, 12.79, 10.33], [3.84, 7.86, 7.05], [4.83, 6.72, 13.0], [5.41, 11.19, 10.32], [0.82, 6.53, 0.31], [5.46, 2.3, 11.93], [7.72, 3.31, 4.09], [4.59, 7.59, 2.57], [2.36, 13.48, 12.07], [8.36, 13.33, 11.8], [10.59, 7.03, 0.73], [4.01, 3.34, 1.55], [0.45, 4.53, 7.65]]}}, "density": {"method": "The volume that VASP's r²SCAN+rVV10 gave after the learned potential's quench.", "known_error": "It was about 4% under the measured density in 32 chalcogenide glasses and films.", "g_per_cm3": 4.09}, "thermal_conductivity": {"method": "Calculated by the harmonic theory of Allen and Feldman, in r²SCAN+rVV10 without spin, by our plane-wave PAW DFT code. That relaxed the cell's atoms again at its volume, to 0.003 eV/Å, and found its force constants by perturbation theory, at 300 eV and Γ. They were interpolated to 4×4×4 wavevectors, with the long-ranged forces of the Born charges. A mode's diffusivity sums its couplings to the others by the heat flux, and we gave that sum's delta function a Gaussian's standard deviation of 0.47 meV, which is four spacings of the lower half of the modes. The modes have Bose–Einstein statistics, and the structure is frozen at every temperature. Anharmonicity, the long free paths of sound waves, any electrons' heat and a film's interfaces are left out.", "known_error": "It usually reads low, and it failed its check on changes. For about 35 chalcogenide glasses and films at room temperature, it gave a median of about 0.75 of the measured value, and 0.6 to 1.15 for eight in ten. Most bulk selenides read about 0.7, as did Ge₂Sb₂Te₅, the best-measured film, while one laboratory's films and two Te-rich glasses mostly read high. It followed the changes among bulk Ge–Ga–Se glasses, but among like tellurides it did worse than assuming none. Other temperatures are unchecked, and many such glasses soften or crystallise below 600 K.", "at_300_k_w_per_m_k": 0.188, "along_x_y_and_z_at_300_k_w_per_m_k": [0.2, 0.188, 0.178], "by_temperature_w_per_m_k": {"100 K": 0.164, "150 K": 0.177, "200 K": 0.183, "250 K": 0.186, "300 K": 0.188, "400 K": 0.19, "500 K": 0.191, "600 K": 0.192}}, "dielectric_response": {"method": "Perturbation theory in r²SCAN+rVV10 by our DFT code, on one shifted k-point, with the ions' part from the harmonic modes at Γ. One soft mode can dominate that part in a cell.", "known_error": "These weren't checked against measurements, and defect levels in a quenched cell's gap can inflate them. In 99 chalcogenide cells the electronic constant was a median 6% above that of a method in VASP, and the static one 9%. In this cell, the program warned that the k-points may be too few for this response.", "electronic_dielectric_constant": 10.9, "static_dielectric_constant": 20.7, "mean_born_charges_e": {"Ge": 2.33, "S": -1.94, "Te": -1.21}}, "run_times": ["r²SCAN+rVV10 relaxation, perturbation theory with a field and Allen–Feldman sums in our DFT code (100 atoms): 772 s on 16 vCPUs (AMD EPYC)."]}